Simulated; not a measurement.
{"formula": "AmI3", "space_group": "Cmcm", "property": "band gap", "method": {"name": "HSE06, without phonons or spin–orbit coupling", "program": "our DFT code", "known_error": "We have no test on such magnets, and in our tests on four magnetic dioxides of actinides HSE06 missed the measured gap by 0.3 eV on average."}, "notes": ["With americium this gap may depend on the code: in our one test, of its diiodide, VASP's was 0.4 eV narrower than our DFT code's.", "HSE06 with spin–orbit coupling isn't set up here for magnets.", "Spin–orbit coupling, which is left out, splits a partly filled f shell, and may change this gap markedly.", "Coordinates of k are in the reciprocal axes of the conventional cell.", "The remaining notes are on the crystal's structure and ground state.", "Nearly all the compounds of Am from which the hull is built are copies of like elements' compounds, so a missing competing phase is likelier than usual.", "A partly filled 5f shell has several states in r²SCAN, and a calculation can end in one that is up to 0.1 eV per atom above the lowest, with another gap and another ranking of the magnetic orders. In our tests against measurement, r²SCAN bound trivalent americium too weakly, by about 0.8 eV for each Am atom, and tetravalent by 0.4. So it can make americium divalent where it really isn't.", "The ground state's moments on americium are the spins alone, without the orbital moments that spin–orbit coupling brings. In trivalent americium, the usual kind, the orbital moment cancels the spin, so americium may really have no moment.", "r²SCAN+rVV10 can give a metal moments that are too large, or that the real one lacks, and can choose the wrong order."], "caution": "The crystal's structure or ground state is in some doubt; see the notes after the results.", "structure": {"cell": {"a": 4.252, "b": 14.118, "c": 9.977}, "sites": [["Am", "4c", 0, 0.2427, 0.25], ["I", "4c", 0, 0.5811, 0.25], ["I", "8f", 0, 0.1438, 0.5667]], "relaxed_in": "r²SCAN+rVV10", "starting_structure": "a guess, made by putting other elements into another crystal's structure, with its cell estimated from like compounds, by learned potentials and a fit to DFT's volumes"}, "values": {"band_gap_eV": 0.64, "gap_type": "direct", "valence_top_at": "Γ", "conduction_bottom_at": "Γ", "least_direct_gap_eV": 0.64, "band_gap_with_spin_orbit_eV": null}, "ground_state": {"method": "r²SCAN+rVV10", "program": "our DFT code", "energy_above_hull_meV_per_atom": 0, "band_gap_eV": 0.0, "band_gap_with_spin_orbit_eV": 0.0, "magnetic_order": "ferromagnetic", "kind_of_order_is_decided_in_this_method": false}, "notes_on_the_results": {"notes": ["Both edges belong to the majority spin.", "The conduction bands are as low at the zone-boundary point k = (0, 1, 0), to within 0.01 eV.", "The structure was relaxed as a metal's, since r²SCAN+rVV10 leaves it no gap.", "The remaining notes are on the crystal's structure and ground state.", "The magnetic order is undecided, since the lowest states are too close to rank with confidence.", "r²SCAN puts the filled 5f levels of americium too high and the empty ones too low, which can close a gap, and then makes its magnetic order unreliable. Such salts are usually insulators, so the real crystal may well have a gap.", "Spin–orbit coupling takes the ground state's density of states at the Fermi level from 0.64 to 1.25 per eV per atom. So large a change may come from a sharp peak, and is then unreliable."]}, "run_times": {"this_property": ["Our DFT code, HSE06 single point with band energies, 2 runs (8 atoms, 81 k-points, spin-polarised): 11 min (bands at 5 k-points) and 17 min (bands at 12 k-points) on 16 vCPUs (Intel Xeon).", "Our DFT code, HSE06 single point with band energies (8 atoms, 81 k-points, bands at 12 k-points, spin-polarised): 7.6 min on 32 vCPUs (Intel Xeon).", "Our DFT code, PBEsol+U single point, 2 runs (8 atoms, 12 k-points, spin-polarised): 12 s to 2.0 min each on 4 vCPUs (Intel Xeon).", "Our DFT code, PBEsol+U search for the lowest filling of the orbitals (8 atoms, 12 k-points, spin-polarised, light settings): 3.7 min on 4 vCPUs (Intel Xeon).", "Together these used 12 vCPU-hours."]}}